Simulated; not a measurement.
{"formula": "InP", "crystal": "InP", "space_group": "F-43m", "property": "how much a point defect lowers the lattice thermal conductivity", "of": {"defect": "N on P's site", "site": "4c (0.25, 0.25, 0.25)", "charge": 0, "unpaired_electrons": 0, "guest's_distance_from_that_site_in_r²SCAN_Å": 0.0, "masses_amu": {"N": 14.0, "P": 31.0}, "1e20_per_cm3_as_percent_of_the_atoms": 0.26}, "series": ["Defects on P's site in InP, at a charge of 0, as scatterers of heat", "N on P's site in InP, at each charge, as a scatterer of heat", "N on P's site in different crystals, at a charge of 0, as a scatterer of heat"], "method": {"programs": "VASP 6.6.1 for the forces, phono3py 4.13 for three-phonon scattering and the Boltzmann equation, FourPhonon 1.3 for four-phonon scattering, and our own scripts for the sum over the three lowest branches, isotope scattering (by Tamura's formula), relaxations, force constants and T-matrix", "steps": ["The defect's spin and starting structure were taken from a separate search of ours in VASP, among several structures. By that search's energies in r²SCAN+rVV10, set against HSE06's band edges, this is its stable charge for Fermi levels from 0 to 1.42 eV above the valence-band top, in a gap of 1.42 eV.", "It was relaxed in r²SCAN in supercells of 64 and 216 sites, and from r²SCAN's structure in HSE06 and in PBEsol in 64, each at that method's own lattice constants. Since one k-point can distort a defect in the small supercell, r²SCAN relaxed it there with 4 symmetric ones, and the force that one alone then leaves was taken out of the other two methods' relaxations. Its distances and stretching constants are given for the large supercell in r²SCAN, and for the small one in the other two.", "In each of those, force constants were calculated for the guest and its first neighbours, and for any far-moved or spin-bearing atoms and their neighbours, by moves of ±0.02 Å, with symmetry used for equivalent atoms. In r²SCAN's small supercell that was done for the nearest 17 atoms, out to about the second neighbours, and every method takes the outer ones' part from there. HSE06 and PBEsol take the change from the small supercell to the large one from r²SCAN. Further out, to about 12 Å, the change in the force constants comes from the defect's strain and the pure crystal's third-order constants.", "Each phonon's rate of scattering is the T-matrix's, which holds to all orders for one defect in an endless crystal (after Mingo and others, 2010). It's averaged over the defect's orientations, multiplied by the concentration, and added to the phonon's other rates. A rate that is given for a frequency is a weighted mean over the phonons within about 12% of it, each scaled to it as the fourth power (or within about 20% and as the square, for the pure crystal's). So near a sharp resonance it can be far from the rate at that very frequency. Mass and bonds interfere, so their separate parts don't add up to the whole. A resonance here is a frequency at which one scattering channel's phase shift rises through an odd multiple of π/2, where that channel scatters as strongly as it can. It may be sharp or very broad, and is counted only if the shift goes on by at least 0.1π before it falls back. The shifts are found with the crystal's spectrum smoothed over about 0.2% of its highest frequency, so a resonance that needs a sharper feature of that spectrum, such as a flat band's edge, isn't counted. In 200 tests on coarser grids of frequencies and wavevectors, 96% gave the same result within 3%. In the others the lowest resonance moved by up to 60%, or was found on only one grid.", "The pure crystal was relaxed in each method, at 0 K and with no thermal expansion. HSE06's was relaxed in r²SCAN with the hybrid's change in the forces and stress added, as found in a supercell of 64 atoms.", "Its harmonic force constants come from moving each atom by ±0.02 Å, in r²SCAN in a supercell of 216 atoms. HSE06's and PBEsol's are those, plus the method's own difference from r²SCAN in 64 atoms. Each supercell has one k-point, away from Γ, and a cutoff of 420 eV. The host's In has its d shell in the PAW core. The dipoles' long-range part has VASP's Born charges in PBEsol, and the electronic permittivity in r²SCAN from our DFT code. It's multiplied by 1.01 in HSE06 and 0.87 in PBEsol, as fitted to their distant force constants.", "Its third- and fourth-order constants were fitted to the forces in small, randomly shaken supercells, in r²SCAN and in PBEsol. HSE06 has no fit of its own. It takes r²SCAN's, with the third order multiplied by 1.04, the ratio of the two methods' cubic forces in one shaken supercell.", "The conductivity is the lattice's alone, with three-phonon, four-phonon and natural isotope scattering, and is a mean over directions unless one is named. Relaxation times were summed over a mesh of 29,791 wavevectors, except in the three lowest branches, which our own script summed over 6,000 distinct ones that crowd towards Γ. There the three- and four-phonon rates are interpolated, with the three-phonon ones near Γ calculated on meshes two and four times as fine. For longer waves than were calculated, both are taken to fall as the square of the frequency. What the full solution of the Boltzmann equation adds to the relaxation times' result was taken from a mesh of 9,261 wavevectors, and the tunnelling between branches was added."], "known_error": "This method missed our pass mark against measurements at 300 K. For 11 impurities that give few free carriers, r²SCAN's added thermal resistivity is typically off by a factor of 1.6, either way, where the mark was 1.5. The worst three are off by 2.5 to 3, and the conductivity itself typically by 22%. Of 21 pairs of their samples that differ clearly, 15 are in the right order. A twelfth impurity gave no result. The change in the force constants is cut off beyond the nearest atoms, in every method alike. Against r²SCAN's own forces for a frozen sound wave, on ten dopants, that put the bonds' part of the scattering off by about 10% in the middle of the acoustic band, and by a typical factor of 1.5 (2.7 at worst) at the lowest frequencies tested, either way. Against published calculations of 12 defects, r²SCAN's added resistivity is within 40% for nine. For three shallow dopants it's about two to four times smaller than theirs, which we haven't explained."}, "results": {"r²SCAN": {"mean_conductivity_at_300_K_W_per_m_K": {"pure": 63.4, "1e17 per cm³": 63.4, "1e18 per cm³": 62.9, "1e19 per cm³": 59.0, "1e20 per cm³": 41.1, "1e21 per cm³": 20.3}, "defects_per_cm3_that_lower_it_by": {"a tenth": 1.5e+19, "half": 2.5e+20}, "with_1e20_defects_per_cm3": {"fall_at_300_K_percent": 35, "added_thermal_resistivity_at_300_K_m_K_per_kW": 8.6, "conductivity_at_300_K_with_part_of_the_scattering_W_per_m_K": {"the change of mass alone": 60.6, "the change of the bonds alone": 41.7}, "other_conductivities_W_per_m_K": {"at 200 K": {"pure": 114, "with_defects": 61.2}, "at 400 K": {"pure": 41.8, "with_defects": 30.5}, "at 600 K": {"pure": 23.1, "with_defects": 19.2}, "with boundaries that limit free paths to 20 nm, at 300 K": {"pure": 5.05, "with_defects": 4.14}, "with boundaries that limit free paths to 100 nm, at 300 K": {"pure": 14.2, "with_defects": 10.2}, "with boundaries that limit free paths to 1000 nm, at 300 K": {"pure": 36.9, "with_defects": 24.0}}, "below_which_half_of_the_heat_is_carried_by_relaxation_times_at_300_K": {"frequency_THz": {"pure": 1.5}, "free_path_nm": {"pure": 620}}, "mean_scattering_rates_of_phonons_at_300_K_per_ns": {"0.5 THz": {"by_the_defects": 0.0065, "by_their_mass_alone": 0.0011, "by_their_bonds_alone": 0.0053, "in_the_pure_crystal": 1.2}, "1 THz": {"by_the_defects": 0.25, "by_their_mass_alone": 0.021, "by_their_bonds_alone": 0.22, "in_the_pure_crystal": 5.0}, "1.5 THz": {"by_the_defects": 3.9, "by_their_mass_alone": 0.18, "by_their_bonds_alone": 3.6, "in_the_pure_crystal": 5.9}, "2 THz": {"by_the_defects": 30, "by_their_mass_alone": 0.92, "by_their_bonds_alone": 30, "in_the_pure_crystal": 20}}}, "lowest_resonance": {"frequency_THz": 2.9}, "the_guest's_neighbours": [{"to": "4 In", "distance_Å": 2.26, "stretching_constant_eV_per_Å2": 4.8}], "P's_neighbours_in_the_pure_crystal": [{"to": "4 In", "distance_Å": 2.58, "stretching_constant_eV_per_Å2": 5.6}], "principal_stiffnesses_against_moving_that_atom_alone_eV_per_Å2": {"N": [10.6, 10.6, 10.6], "P in the pure crystal": [10.5, 10.5, 10.5]}}, "HSE06": {"mean_conductivity_at_300_K_W_per_m_K": {"pure": 70.2, "1e17 per cm³": 70.1, "1e18 per cm³": 69.6, "1e19 per cm³": 65.4, "1e20 per cm³": 46.0, "1e21 per cm³": 22.3}, "defects_per_cm3_that_lower_it_by": {"a tenth": 1.6e+19, "half": 2.5e+20}, "with_1e20_defects_per_cm3": {"fall_at_300_K_percent": 34, "added_thermal_resistivity_at_300_K_m_K_per_kW": 7.5, "conductivity_at_300_K_with_part_of_the_scattering_W_per_m_K": {"the change of mass alone": 67.1, "the change of the bonds alone": 46.6}, "other_conductivities_W_per_m_K": {"at 200 K": {"pure": 124, "with_defects": 68.1}, "at 400 K": {"pure": 46.4, "with_defects": 34.0}, "at 600 K": {"pure": 26.5, "with_defects": 21.9}, "with boundaries that limit free paths to 20 nm, at 300 K": {"pure": 5.17, "with_defects": 4.26}, "with boundaries that limit free paths to 100 nm, at 300 K": {"pure": 14.8, "with_defects": 10.8}, "with boundaries that limit free paths to 1000 nm, at 300 K": {"pure": 39.8, "with_defects": 26.3}}, "below_which_half_of_the_heat_is_carried_by_relaxation_times_at_300_K": {"frequency_THz": {"pure": 1.6}, "free_path_nm": {"pure": 690}}, "mean_scattering_rates_of_phonons_at_300_K_per_ns": {"0.5 THz": {"by_the_defects": 0.006, "by_their_mass_alone": 0.00097, "by_their_bonds_alone": 0.0049, "in_the_pure_crystal": 1.1}, "1 THz": {"by_the_defects": 0.2, "by_their_mass_alone": 0.018, "by_their_bonds_alone": 0.17, "in_the_pure_crystal": 4.9}, "1.5 THz": {"by_the_defects": 2.7, "by_their_mass_alone": 0.14, "by_their_bonds_alone": 2.5, "in_the_pure_crystal": 4.6}, "2 THz": {"by_the_defects": 21, "by_their_mass_alone": 0.76, "by_their_bonds_alone": 21, "in_the_pure_crystal": 17}}}, "lowest_resonance": {"frequency_THz": 3.0}, "the_guest's_neighbours": [{"to": "4 In", "distance_Å": 2.27, "stretching_constant_eV_per_Å2": 4.4}], "P's_neighbours_in_the_pure_crystal": [{"to": "4 In", "distance_Å": 2.56, "stretching_constant_eV_per_Å2": 5.8}], "principal_stiffnesses_against_moving_that_atom_alone_eV_per_Å2": {"N": [11.0, 11.0, 11.0], "P in the pure crystal": [10.9, 10.9, 10.9]}}, "PBEsol": {"mean_conductivity_at_300_K_W_per_m_K": {"pure": 52.4, "1e17 per cm³": 52.4, "1e18 per cm³": 52.0, "1e19 per cm³": 48.9, "1e20 per cm³": 34.8, "1e21 per cm³": 18.0}, "defects_per_cm3_that_lower_it_by": {"a tenth": 1.6e+19, "half": 2.8e+20}, "with_1e20_defects_per_cm3": {"fall_at_300_K_percent": 34, "added_thermal_resistivity_at_300_K_m_K_per_kW": 9.7, "conductivity_at_300_K_with_part_of_the_scattering_W_per_m_K": {"the change of mass alone": 50.1, "the change of the bonds alone": 35.5}, "other_conductivities_W_per_m_K": {"at 200 K": {"pure": 97.6, "with_defects": 53.3}, "at 400 K": {"pure": 34.2, "with_defects": 25.5}, "at 600 K": {"pure": 18.5, "with_defects": 15.6}, "with boundaries that limit free paths to 20 nm, at 300 K": {"pure": 4.65, "with_defects": 3.8}, "with boundaries that limit free paths to 100 nm, at 300 K": {"pure": 12.4, "with_defects": 8.91}, "with boundaries that limit free paths to 1000 nm, at 300 K": {"pure": 30.6, "with_defects": 20.3}}, "below_which_half_of_the_heat_is_carried_by_relaxation_times_at_300_K": {"frequency_THz": {"pure": 1.4}, "free_path_nm": {"pure": 630}}, "mean_scattering_rates_of_phonons_at_300_K_per_ns": {"0.5 THz": {"by_the_defects": 0.0086, "by_their_mass_alone": 0.0013, "by_their_bonds_alone": 0.0071, "in_the_pure_crystal": 1.5}, "1 THz": {"by_the_defects": 0.36, "by_their_mass_alone": 0.026, "by_their_bonds_alone": 0.31, "in_the_pure_crystal": 4.5}, "1.5 THz": {"by_the_defects": 6.4, "by_their_mass_alone": 0.27, "by_their_bonds_alone": 5.9, "in_the_pure_crystal": 9.6}, "2 THz": {"by_the_defects": 49, "by_their_mass_alone": 1.1, "by_their_bonds_alone": 49, "in_the_pure_crystal": 27}}}, "lowest_resonance": {"frequency_THz": 2.7}, "the_guest's_neighbours": [{"to": "4 In", "distance_Å": 2.27, "stretching_constant_eV_per_Å2": 4.7}], "P's_neighbours_in_the_pure_crystal": [{"to": "4 In", "distance_Å": 2.57, "stretching_constant_eV_per_Å2": 5.6}], "principal_stiffnesses_against_moving_that_atom_alone_eV_per_Å2": {"N": [10.4, 10.4, 10.4], "P in the pure crystal": [10.2, 10.2, 10.2]}}}, "agreement": "At 300 K, 1e20 of these defects per cm³ lower the mean conductivity by 35% in r²SCAN, 34% in HSE06 and 34% in PBEsol. So the methods roughly agree on the added resistivity, whose largest value is 1.29 times the smallest. Beside that of the P that it replaces, the guest's mean stiffness is 1% higher in r²SCAN, 1% higher in HSE06 and 2% higher in PBEsol. In every method the change of the bonds alone scatters more than that of mass. The lowest resonance is at 2.9 THz in r²SCAN, 3.0 THz in HSE06 and 2.7 THz in PBEsol.", "structure": {"host": {"cell_in_Å": {"r²SCAN": {"a": 5.947}, "HSE06": {"a": 5.922}, "PBEsol": {"a": 5.932}}, "sites_in_r²SCAN": [["In", "4a", 0.0, 0.0, 0.0], ["P", "4c", 0.25, 0.25, 0.25]], "starting_structure": "a measured one from the Crystallography Open Database"}, "the_guest's_place_in_r²SCAN_as_fractions_of_the_cell": [0.25, 0.25, 0.25], "nearby_atoms_in_r²SCAN_in_Å_from_the_guest_with_x_along_a_and_y_in_the_plane_of_a_and_b": [["N", 0.0, 0.0, 0.0], ["In", -1.31, -1.31, -1.31], ["In", 1.31, 1.31, -1.31], ["In", 1.31, -1.31, 1.31], ["In", -1.31, 1.31, 1.31], ["P", 2.9, 2.9, 0.0], ["P", -2.91, -2.91, 0.0], ["P", -2.9, 0.0, -2.9], ["P", 0.0, 2.9, -2.9], ["P", 2.9, 0.0, 2.9], ["P", 0.0, -2.91, 2.91], ["P", 2.9, -2.9, 0.0], ["P", 0.0, -2.9, -2.9], ["P", 2.9, 0.0, -2.9], ["P", -2.9, 2.9, 0.0], ["P", -2.91, 0.0, 2.91], ["P", 0.0, 2.9, 2.9]]}, "notes": {"on all the methods": ["These values are for this defect alone, spread at random, with no clusters or precipitates. The higher concentrations may be far more than the crystal can dissolve.", "Spin–orbit coupling is left out.", "In r²SCAN, the added resistivity at 1e20 per cm³ changes by 1.3% without the finest mesh of wavevectors, by relaxation times, and by 8.4% if the second neighbours' own force constants come from the strain alone.", "The pure crystal's own force constants and scattering rates were calculated once beforehand, in 161 core-hours, which the runs below leave out."]}, "run_times": ["r²SCAN relaxation in VASP, 3 runs (64 to 216 atoms): 700 to 1,810 s each on 32 vCPUs (AMD EPYC, Intel Xeon).", "r²SCAN relaxation in VASP (64 atoms): 130 s on 16 vCPUs (AMD EPYC).", "r²SCAN force constants in VASP (64 atoms): 578 s on 16 vCPUs (AMD EPYC).", "the change in the force constants, and the supercell's stability, 4 runs: 2 s each on 4 vCPUs (AMD EPYC, Intel Xeon).", "r²SCAN force constants in VASP, 2 runs (216 atoms): 1,484 to 1,496 s each on 32 vCPUs (AMD EPYC).", "the T-matrix, and the Boltzmann equation in phono3py, 3 runs: 290 to 483 s each on 16 vCPUs (AMD EPYC, Intel Xeon).", "the scattering's phase shifts, for any resonances, 3 runs: 92 to 105 s each on 16 vCPUs (Intel Xeon).", "HSE06 relaxation in VASP (64 atoms): 1,255 s on 16 vCPUs (AMD EPYC).", "HSE06 force constants in VASP (64 atoms): 2,076 s on 16 vCPUs (AMD EPYC).", "PBEsol relaxation in VASP (64 atoms): 108 s on 16 vCPUs (AMD EPYC).", "PBEsol force constants in VASP (64 atoms): 157 s on 16 vCPUs (Intel Xeon)."]}